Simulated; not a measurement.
{"step": "CF3CO* → CF3* + CO*", "covered_by": "I*, 4 in the cell, or 4.0 a nm²", "face": "Rh(111)", "about": "Part of a network of reactions for the thermal atomic layer deposition of Rh on itself. The slab was cut from the crystal at rev-vdW-DF2's lattice (a = 3.811 Å), and is 6.6 Å thick, with its lowest 50% of atoms held. In rev-vdW-DF2's tests of this slab with Cl, CO and an adatom, a finer k-mesh than the energies' moved an energy of adsorption by up to 0.01 eV (0.6%), a wider cell (where the site was the same) by 0.04 eV (2.1%), and more held layers by 0.06 eV (3.0%), where the percentages are of those energies' mean size. The clean slab has no moment in rev-vdW-DF2, but r²SCAN+rVV10 has a magnetic state that is 3 meV an atom lower, which isn't used.", "method": "Plane-wave PAW DFT in our DFT code. rev-vdW-DF2 made the structures and vibrations, from starts that learned potentials proposed, and r²SCAN+rVV10, optB88-vdW and RPBE are single points on those structures. optB88-vdW is close kin to rev-vdW-DF2, so their agreement shows little. RPBE has no dispersion, so it binds large fragments too weakly, to the slab and to each other. A star marks what is adsorbed. Energies are electronic, with no zero-point energy unless they say so. PET-MAD ran with D3 dispersion. The slab is Rh64, with its lowest 32 atoms held, in a cell of 1.01 nm² by 25 Å, with a dipole correction. Its k-mesh is 2×2 shifted for structures and 3×3 shifted for energies, which are extrapolated from a Gaussian smearing of 0.2 eV. Each energy had a search for lower electronic states. rev-vdW-DF2's also tested for a magnet, and the other methods have spin only where it found one. In a bond or a structure the slab's atoms are marked (s) and the layer's (l), and z is from the slab's highest atom under the layer alone. Atoms count as bonded within 1.22 times the sum of their covalent radii plus 0.1 Å, and hollows of different stacking aren't told apart. Wavenumbers are with the slab held still, so by the reduced mass the stretch of a bond to one of its atoms is too low, by up to about half where that atom is much the lighter. The layer is held still too, so the stretch of a heavy atom's bond to one of its light atoms can be several times too low. The layer's copies are spectators, and whatever the equation names is added to them. Every structure has that same count, which stay whole on the slab but are arranged anew, and its energy is taken against the layer alone, as its own search arranged it, which needn't be the lowest way. What is added can squeeze the spectators into the rest of a small cell, which can cost more than on a wide face at this coverage. Only a metal atom that is added, bare or in a complex, may bond to spectators, and not if one of its ligands is their like. Any other bond to one counts as another species, and so as another step. Whether such a layer would form, or last at a process's temperature, isn't tested here. Each reactant and product is at its lowest found, in a cell of its own with the whole layer.", "the_layer_alone_in_rev-vdW-DF2": {"copies_by_their_bonds": {"I to 3 Rh": 4}}, "search": "The learned potential PET-MAD began 18 scans and 40 guesses with the bonds half made, tried tops in 112 further arrangements of the spectators, and refined the lowest. DFT tried 2 of its lowest paths, and a lower one may exist. Moves between sites, of the spectators too, are taken to be faster than the step.", "known_errors": ["Against 15 barriers of small molecules on Ru, Rh, Ir and NiAl, derived from measurements (three are those of functionals that match molecular beams, one of them RPBE), the mean absolute error was 0.41 eV (46% of the mean size) in rev-vdW-DF2, 0.50 (55%) in r²SCAN+rVV10, 0.35 (39%) in optB88-vdW and 0.16 (18%) in RPBE. On average rev-vdW-DF2 put the 7 from the gas 0.56 eV (77%) too low, the 5 splittings on the surface 0.29 eV (31%) too low and the 3 recombinations 0.28 eV (22%) too high. In rev-vdW-DF2, 29 differences between them of over 0.2 eV (0.87 on average) were 58% off, and 86% had the right sign. So rev-vdW-DF2 missed our pass mark (0.2 eV and 25%, with differences under 50% off and 85% right in sign). RPBE met it. Trends between faces are barely tested. No measured case had a halogen, a precursor or a large ligand, or was on Mo or a silicide.", "That check is of clean faces. Among spectators only two values were checked, water's binding among O on Ru and CO's barrier to burning among O on Rh (with 0.44 of a layer, against the measured 0.5), and the mean absolute error was 0.18 eV (20% of the mean size) in rev-vdW-DF2, 0.33 (37%) in r²SCAN+rVV10, 0.18 (21%) in optB88-vdW and 0.27 (30%) in RPBE. These are too few for a pass.", "A lower arrangement may exist. A fragment that is no step's reactant has seldom had such a start.", "Of 161 random states and tops on covered faces, a search twice as long from another seed found one lower by over 0.1 eV for 29 (18%), by 1.12 eV at most, and only a higher one for 25. It found one for 1 of the 2 that had none.", "In 14 random cases with no spin in the narrower cells, VASP's r²SCAN+rVV10 gave the saddles' heights over their two ends within 0.008 eV of this program's on average (1.0% of their mean size), and 0.04 eV at worst."], "outcome": "The top is a saddle that was converged on DFT's forces, with a negative curvature along its mode. DFT relaxations from its two sides gave the structures before and after it. Those could stop at 0.05 eV/Å, so either may be a shelf and no true minimum.", "top_above_the_reactants_eV": {"covered": {"rev-vdW-DF2": 1.44, "r²SCAN+rVV10": 1.49, "optB88-vdW": 1.48, "RPBE": 1.58, "range": "0.14 eV, 9% of their mean size (0.05 eV without RPBE)"}, "clean": {"rev-vdW-DF2": 1.38, "r²SCAN+rVV10": 1.41, "optB88-vdW": 1.4, "RPBE": 1.37}}, "top_above_the_products_eV": {"covered": {"rev-vdW-DF2": 2.36, "r²SCAN+rVV10": 2.45, "optB88-vdW": 2.38, "RPBE": 2.37, "range": "0.09 eV, 4% of their mean size (0.09 eV without RPBE)"}, "clean": {"rev-vdW-DF2": 2.26, "r²SCAN+rVV10": 2.33, "optB88-vdW": 2.29, "RPBE": 2.36}}, "reaction_energy_eV": {"covered": {"rev-vdW-DF2": -0.91, "r²SCAN+rVV10": -0.95, "optB88-vdW": -0.9, "RPBE": -0.79, "range": "0.16 eV, 18% of their mean size (0.05 eV without RPBE)", "signs": "agree"}, "clean": {"rev-vdW-DF2": -0.88, "r²SCAN+rVV10": -0.92, "optB88-vdW": -0.89, "RPBE": -0.99}}, "rise_of_the_top_from_the_clean_face_eV": {"rev-vdW-DF2": 0.22, "r²SCAN+rVV10": 0.28, "optB88-vdW": 0.17, "RPBE": 0.49, "range": "0.32 eV, 110% of their mean size (0.11 eV without RPBE)", "signs": "agree"}, "rates": {"about": "By transition-state theory, at kT/h over the highest in free energy of the top and the two sides, with no tunnelling, diffusion or count of equivalent paths. Where two fragments meet, a constant is per site, and is to be multiplied by both coverages. The adsorbate's atoms vibrate harmonically on a rigid slab, with imaginary modes and those under 50 cm⁻¹ raised to that, which understates the entropy of what is loosely bound. They leave out the layer's own vibrations and the entropy of its arrangements.", "°C": [200, 300, 400], "forward": {"rev-vdW-DF2_zero_point_change_to_the_top_eV": -0.09, "rev-vdW-DF2_prefactor_over_the_top_at_300_°C_per_s": "1.5e+13", "log10_rate_constant_per_s": {"rev-vdW-DF2": [-1.3, 1.3, 3.1], "r²SCAN+rVV10": [-1.8, 0.9, 2.8], "optB88-vdW": [-1.6, 1.0, 2.9], "RPBE": [-2.8, 0.1, 2.1], "range": [1.5, 1.2, 1.0], "range_without_RPBE": [0.5, 0.4, 0.3]}}, "backward": {"rev-vdW-DF2_zero_point_change_to_the_top_eV": -0.01, "rev-vdW-DF2_prefactor_over_the_top_at_300_°C_per_s": "5.4e+12", "log10_rate_constant_per_s": {"rev-vdW-DF2": [-12.3, -7.9, -4.8], "r²SCAN+rVV10": [-13.2, -8.7, -5.5], "optB88-vdW": [-12.5, -8.1, -5.0], "RPBE": [-12.4, -8.0, -4.9], "range": [0.9, 0.8, 0.7], "range_without_RPBE": [0.9, 0.8, 0.7]}}}, "in_rev-vdW-DF2": {"apart": {"CF3CO*": "O to 1 Rh; C to 1 Rh", "CO*": "C to 3 Rh", "CF3*": "C to 1 Rh"}, "along_the_path": {"before": {"eV_against_the_top_on_the_structures_mesh": -1.35, "parting_C2–C3_Å": 1.55, "bonded": "O to 1 Rh; C to 2 Rh"}, "top": {"eV_against_the_top_on_the_structures_mesh": 0.0, "parting_C2–C3_Å": 2.11, "bonded": "O to 1 Rh; C to 3 Rh"}, "after": {"eV_against_the_top_on_the_structures_mesh": -1.99, "parting_C2–C3_Å": 4.09, "bonded": "C to 3 Rh; C to 1 Rh"}}, "at_the_top": {"bonds_to_the_slab_Å": {"O1–Rh(s)": [2.34], "C2–Rh(s)": [2.0, 2.08, 2.18]}, "own_bonds_Å": {"O1–C2": 1.23, "C3–F4": 1.36, "C3–F5": 1.35, "C3–F6": 1.35}, "bader_charge_e": -0.67, "bader_charges_e": {"O1": -1.06, "C2": 0.66, "C3": 1.66, "F4": -0.65, "F5": -0.62, "F6": -0.65}, "work_function_eV": {"the_layer_alone": 4.45, "with_it": 4.86}, "wavenumbers_cm-1": "346i 45 56 98 107 177 189 246 280 389 446 504 515 669 909 1016 1034 1498", "to_the_nearest_spectators_Å": ["F6–I(l) 3.46", "C2–I(l) 3.50", "O1–I(l) 3.50"], "structure_Å": "O1 0.00 0.00 2.22; C2 0.92 0.32 1.46; C3 2.56 0.15 2.77; F4 3.64 0.98 2.67; F5 1.87 0.59 3.84; F6 3.00 -1.09 3.09; Rh(s) -0.50 -0.38 -0.04; Rh(s) 2.27 -0.39 0.17; Rh(s) 0.91 1.93 0.16; I(l) 6.33 -1.18 2.14; I(l) 0.91 3.74 2.20; I(l) -0.47 -3.47 2.14"}}, "run_times": ["a search for a fragment's layers with the learned potential PET-MAD (74 atoms): 710 s on 16 vCPUs (AMD EPYC).", "anneals by molecular dynamics, and relaxations with a learned potential, and not DFT (68 atoms): 116 s on one shared H100.", "relaxations with a learned potential, and not DFT (68 atoms): 1 s on one shared H100.", "rev-vdW-DF2 relaxation of a slab in our DFT code, 5 runs (68 atoms): 39 to 131 s each on 16 vCPUs (AMD EPYC, Intel Xeon).", "rev-vdW-DF2 single point on a slab in our DFT code, with a search for lower electronic states, 4 runs (68 to 74 atoms): 23 to 359 s each on 16 vCPUs (AMD EPYC).", "a search for a fragment's poses with the learned potential PET-MAD (70 atoms): 527 s on 16 vCPUs (AMD EPYC).", "a search for a step's saddles with the learned potential PET-MAD, 2 runs (70 to 74 atoms): 1,203 to 1,471 s each on 16 vCPUs (AMD EPYC, Intel Xeon).", "a search for a fragment's poses among spectators with the learned potential PET-MAD (74 atoms): 246 s on 16 vCPUs (Intel Xeon).", "rev-vdW-DF2 search for a saddle and its ends in our DFT code, with the learned potential PET-MAD choosing the steps (74 atoms): 1,001 s on 16 vCPUs (AMD EPYC).", "r²SCAN+rVV10 single point on a slab in our DFT code, with a search for lower electronic states, 2 runs (68 to 74 atoms): 145 to 191 s each on 16 vCPUs (AMD EPYC).", "optB88-vdW single point on a slab in our DFT code, with a search for lower electronic states, 2 runs (68 to 74 atoms): 41 to 83 s each on 16 vCPUs (AMD EPYC).", "RPBE single point on a slab in our DFT code, with a search for lower electronic states, 2 runs (68 to 74 atoms): 47 to 59 s each on 16 vCPUs (AMD EPYC).", "rev-vdW-DF2 force constants of an adsorbate by finite differences in our DFT code (74 atoms): 1,271 s on 16 vCPUs (AMD EPYC)."]}